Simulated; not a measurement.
{"formula": "YBO3", "space_group": "Cmcm", "property": "dielectric response", "method": {"name": "r²SCAN perturbation theory, at 0 K", "program": "dft", "known_error": "In our tests against measurements, in r²SCAN, electronic permittivities of main-group and closed-shell compounds were typically 4% too high (65 crystals), and static ones under 20 were 4% off (85, mostly measured at room temperature)."}, "notes": ["The indices and the reflectance, at normal incidence, hold well below the gap and above the vibrations, and the polarisability is by Clausius and Mossotti's relation. A single permittivity is a mean over directions, and the single index and the reflectance follow from the mean electronic permittivity. The principal indices are listed lowest first, and the birefringence is their spread.", "Tensors have x along a and y in the plane of a and b, and a Born tensor is that of the atom at its site's listed position, with a row for each direction of the field. An element's sites are numbered in the structure's order.", "The listed frequencies are harmonic, at Γ and transverse, with each degenerate set given once. Stability away from Γ wasn't calculated.", "The remaining notes are on the crystal's structure and ground state.", "The gap in r²SCAN is typically 20 to 30% too narrow, by our tests."], "structure": {"cell": {"a": 11.34, "b": 6.538, "c": 8.821}, "sites": [["Y", "4a", 0, 0, 0], ["Y", "8e", 0.3296, 0, 0], ["B", "4c", 0, 0.4241, 0.25], ["B", "8g", 0.1204, 0.7862, 0.25], ["O", "4c", 0, 0.8818, 0.25], ["O", "8f", 0, 0.3156, 0.1066], ["O", "8g", 0.1085, 0.5568, 0.25], ["O", "16h", 0.1751, 0.1587, 0.6084]], "relaxed_in": "r²SCAN", "starting_structure": "a calculated one from the Materials Project"}, "values": {"static_permittivity": 11.5, "electronic_permittivity": 3.34, "ionic_permittivity": 8.12, "refractive_index": 1.83, "principal_refractive_indices": [1.822, 1.824, 1.839], "birefringence": 0.017, "reflectance_below_the_gap": 0.086, "electronic_polarisability_Å3_per_formula_unit": 5.71, "static_permittivity_tensor": [[12.5, 0, 0], [0, 12.4, 0], [0, 0, 9.53]], "electronic_permittivity_tensor": [[3.32, 0, 0], [0, 3.33, 0], [0, 0, 3.38]], "born_charges_e": [{"site": "Y1", "mean": 3.82, "tensor": [[3.5, 0, 0], [0, 4.23, -0.28], [0, -0.2, 3.74]]}, {"site": "Y2", "mean": 3.77, "tensor": [[3.96, 0, 0], [0, 3.65, 0.1], [0, 0.08, 3.71]]}, {"site": "B1", "mean": 2.49, "tensor": [[2.22, 0, 0], [0, 2.28, 0], [0, 0, 2.98]]}, {"site": "B2", "mean": 2.47, "tensor": [[2.25, 0.04, 0], [0.03, 2.22, 0], [0, 0, 2.93]]}, {"site": "O1", "mean": -2.05, "tensor": [[-2.57, 0, 0], [0, -1.35, 0], [0, 0, -2.23]]}, {"site": "O2", "mean": -2.13, "tensor": [[-1.78, 0, 0], [0, -2.34, -0.56], [0, -0.62, -2.28]]}, {"site": "O3", "mean": -2.01, "tensor": [[-1.62, -0.52, 0], [-0.52, -2.24, 0], [0, 0, -2.18]]}, {"site": "O4", "mean": -2.11, "tensor": [[-2.2, 0.21, 0.49], [0.25, -1.94, -0.29], [0.53, -0.31, -2.21]]}], "infrared_active_frequencies_cm-1": [119, 138, 174, 176, 195, 197, 216, 221, 241, 245, 250, 265, 284, 341, 346, 392, 401, 420, 444, 473, 562, 573, 611, 635, 684, 706, 719, 780, 831, 849, 904, 910, 978, 997, 1010, 1022, 1040], "permittivity_that_each_adds": [0.0, 0.0, 0.78, 0.05, 0.81, 0.03, 0.19, 0.45, 1.64, 1.34, 0.01, 0.01, 0.29, 1.11, 0.03, 0.05, 0.05, 0.01, 0.02, 0.0, 0.0, 0.0, 0.0, 0.0, 0.0, 0.01, 0.0, 0.0, 0.38, 0.36, 0.03, 0.04, 0.01, 0.28, 0.0, 0.0, 0.13], "other_optical_frequencies_cm-1": [118, 138, 176, 183, 184, 191, 202, 204, 223, 246, 256, 260, 264, 267, 287, 300, 304, 324, 353, 377, 398, 400, 412, 412, 427, 439, 490, 497, 518, 562, 573, 618, 650, 683, 691, 691, 718, 723, 780, 836, 848, 908, 910, 987, 999, 1029, 1031, 1055, 1058, 1207], "highest_polar_longitudinal_frequency_cm-1": 1201}, "ground_state": {"method": "r²SCAN", "program": "dft", "energy_above_hull_meV_per_atom": 0, "magnetic_order": "none"}, "notes_on_the_results": {"notes": ["Of the 8.12 that the ions add to the mean permittivity, 1.64 comes from the vibration at 241 cm⁻¹ (kinetic energy 61% Y and 35% O), 1.34 from that at 245 cm⁻¹ (52% Y and 42% O) and 1.11 from that at 341 cm⁻¹ (66% O and 28% Y). The lowest vibration that adds 0.1 or more is at 174 cm⁻¹ (76% Y and 19% O), and adds 0.78. The polar vibrations' mean frequency, weighted by what each adds and taken over inverse squares, is 250 cm⁻¹.", "The lowest optical vibration's kinetic energy is 96% Y, and the highest one's 71% B and 29% O.", "The structure's symmetry forbids piezoelectricity."]}, "run_times": {"this_property": ["r²SCAN DFPT Γ-point phonons, permittivity and Born charges with their ground state (30 atoms, 36 k-points, 36-point k-mesh for the density and further k-points of its own for the field's response): 2.8 min on 4 vCPUs (AMD EPYC 9R45)."]}}